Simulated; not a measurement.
{"title": "GeH₂* → Ge* + H₂(g), bridging the two atoms of one dimer (Ge and Ge) on Ge(001)-2×1", "sort": "elimination from an adsorbed fragment", "process": "epitaxy on Ge from the vapour, or its doping, pretreatment or contamination", "equation": "GeH₂* → Ge* + H₂(g)", "surface": "Ge(001)-2×1: rows of dimers, eight to a cell. It is clean but for the reacting site. The site is the two atoms of one dimer (Ge and Ge), which the group bridges. In the equation, * marks a group on the surface.", "series": [{"series": "elimination from an adsorbed fragment, as the reaction changes (crystal: Ge; face: (001)-2×1; cover of the other sites: none; bridging the two atoms of one dimer (Ge and Ge))", "what_changes": "the reaction", "here": "GeH₂* → Ge* + H₂(g)"}, {"series": "elimination from an adsorbed fragment, as the crystal changes (reaction: GeH₂* → Ge* + H₂(g); face: (001)-2×1; cover of the other sites: none; site: the two atoms of one dimer, bridged)", "what_changes": "the crystal", "here": "Ge, bridging the two atoms of one dimer (Ge and Ge)"}, {"series": "elimination from an adsorbed fragment, as the cover of the other sites changes (reaction: GeH₂* → Ge* + H₂(g); crystal: Ge; face: (001)-2×1; bridging the two atoms of one dimer (Ge and Ge))", "what_changes": "the cover of the other sites", "here": "none"}, {"series": "elimination from an adsorbed fragment, as the site changes (reaction: GeH₂* → Ge* + H₂(g); crystal: Ge; face: (001)-2×1; cover of the other sites: none)", "what_changes": "the site", "here": "bridging the two atoms of one dimer (Ge and Ge)"}], "method": {"slab": "The slab has 7 atomic layers, and was built at the bulk's r²SCAN+rVV10 lattice constants. Its lowest two layers are held, as is the underside's ending of H. The top's reconstruction and cover were chosen, and weren't tested against others. For this record DFT relaxed all but the 64 held atoms of the slab's 147 (Ge₁₁₃H₃₄), in a periodic cell of 16.00 by 16.00 Å at 90° (2.56 nm²) that is 25 Å high.", "dft": "Plane-wave PAW DFT in our DFT code, with a cutoff of 510 eV (around which the plane waves fade out), the single k-point (0.25, 0.25), Gaussian smearing of 0.02 eV and a dipole correction. Each gas is one molecule in a box, at the same cutoff. Structures were converged on r²SCAN+rVV10's own forces, to 0.03 eV/Å unless a doubt says otherwise, by our optimiser, in which a learned potential only chooses the next point. Each energy is then a single point with a search for lower electronic states, magnetic ones included. The values in HSE06-D3(BJ), rev-vdW-DF2 and RPBE are such single points on r²SCAN+rVV10's structures, and not those methods' own minima or saddles. RPBE has no dispersion term, so can put a state that dispersion binds, as it does a large adsorbed molecule, far too high.", "search": "Paths were searched with the potential PET-MAD (PET-MAD-S 1.6, learned from r²SCAN without spin), with D3(BJ) added. From 2 choices of reacting atoms it relaxed 112 poses with the bonds half made, tried to climb from 16 of them to saddles, and drove the bonds from 10 other starts, and found 16 paths, repeats included. 4 of the lowest paths were then tried in DFT. The record gives one that runs downhill from the gas if there is one, and otherwise the lowest, preferring those without side reactions. Each saddle has a negative curvature in DFT, and was followed down on both sides. A lower path, or another reaction altogether, may exist.", "zero_point_terms": "They are harmonic, from the vibrations of 5 atoms at and around the reacting bonds, with all the others held. Each is for r²SCAN+rVV10's own states, and needn't suit a method whose value is between others.", "warnings": "The optimiser's points go through the program's interface for dynamics, which can warn of a trajectory's energy whenever the search jumps to an unrelated structure. A real change of electronic state at a given structure shows against its single point, and is then listed as a doubt."}, "known_errors": ["This sort of step hasn't been checked against measurements. Where 17 of our saddles' energies from the gas were set against experiments, mostly for small molecules on silicon and metals, r²SCAN+rVV10 was off by 0.38 eV on average (70% of their mean size), and too low in 16. On the same structures the error was 0.30 eV (55%) in rev-vdW-DF2, 0.28 eV (51%) in RPBE.", "In 94 random steps of this kind, a second search with two to four times the tries found a path more than 0.1 eV lower, or one with no barrier, in 6, where barriers averaged 1.0 eV. Six slower ones hadn't ended, and neither search can find a mechanism that wasn't among its routes.", "On our structures, mostly of non-metals, VASP's single points repeated 133 of r²SCAN+rVV10's barriers to 0.008 eV on average (1% of their mean size), and 159 reaction energies to 0.012 eV (1%). A finer k-mesh moved such values by under 0.01 eV on average (under 1%), and by 0.17 eV at most.", "Energies are electronic ones, extrapolated to no smearing, with no zero-point, thermal or entropy terms and no spin–orbit coupling. They hold for this slab and coverage, and the slab's size wasn't varied for this case."], "doubts": ["Some of these results are doubtful; see the notes after them."], "reacting_bonds": {"site_and_mechanism": "the group's H leaves with one of its own H atoms", "bonds_to_form": ["H146–H147"], "bonds_to_break": ["Ge145–H146", "Ge145–H147"]}, "outcome": "One saddle was found on the path.", "values": [{"quantity": "barrier", "definition": "The energy of the saddle less that of the surface before the step. The path itself starts 0.17 eV above the latter, and no barrier between those two was calculated.", "eV": {"r²SCAN+rVV10": 1.1, "HSE06-D3(BJ)": 1.1, "rev-vdW-DF2": 0.9, "RPBE": 0.95}, "agreement": "The slab's 3 methods with dispersion span 0.20 eV, or 18% of r²SCAN+rVV10's value.", "zero_point_term_to_add_eV": {"r²SCAN+rVV10": -0.08}}, {"quantity": "reverse barrier", "definition": "The energy of the saddle less that of the path's end.", "eV": {"r²SCAN+rVV10": 0.49, "HSE06-D3(BJ)": 0.56, "rev-vdW-DF2": 0.72, "RPBE": 0.74}, "agreement": "The slab's 3 methods with dispersion span 0.23 eV, or 47% of r²SCAN+rVV10's value.", "zero_point_term_to_add_eV": {"r²SCAN+rVV10": 0.0}}, {"quantity": "reaction energy", "definition": "The energy of the products apart less that of the surface before the step. It's negative where the step releases energy. The surface after was relaxed from this path's end, and may not be in its lowest form.", "eV": {"r²SCAN+rVV10": 0.66, "HSE06-D3(BJ)": 0.62, "rev-vdW-DF2": 0.23, "RPBE": 0.18}, "agreement": "The slab's 3 methods with dispersion agree on the sign, and span 0.43 eV, or 65% of r²SCAN+rVV10's value. RPBE, without dispersion, has the same sign as r²SCAN+rVV10.", "zero_point_term_to_add_eV": {"r²SCAN+rVV10": -0.13}}, {"quantity": "reaction energy before anything leaves", "definition": "The energy of the path's end less that of the surface before the step.", "eV": {"r²SCAN+rVV10": 0.61, "HSE06-D3(BJ)": 0.54, "rev-vdW-DF2": 0.18, "RPBE": 0.21}, "agreement": "The slab's 3 methods with dispersion agree on the sign, and span 0.43 eV, or 70% of r²SCAN+rVV10's value. RPBE, without dispersion, has the same sign as r²SCAN+rVV10.", "zero_point_term_to_add_eV": {"r²SCAN+rVV10": -0.08}}, {"quantity": "desorption energy of what leaves", "definition": "The energy of the products apart less that of the path's end. It includes the surface's relaxation afterwards, and no barrier to it was searched for.", "eV": {"r²SCAN+rVV10": 0.05, "HSE06-D3(BJ)": 0.08, "rev-vdW-DF2": 0.05, "RPBE": -0.03}, "agreement": "The slab's 3 methods with dispersion agree on the sign, and span 0.03 eV.", "zero_point_term_to_add_eV": {"r²SCAN+rVV10": -0.04}}], "rate_constants": {"about": "log₁₀ of rates in s⁻¹ over one saddle at one site, by harmonic transition-state theory. Each takes its method's energies, and r²SCAN+rVV10's quantum vibrations of the atoms that the zero-point terms cover, with those under 50 cm⁻¹ raised to that. The spread is that of the methods with dispersion. It isn't the whole error, since tunnelling, other paths, anharmonic motion and the other atoms' entropy are left out. None is given where a barrier is too low for the theory, or from a molecule that the method binds by under 3kT. They haven't been checked against measurements, and aren't rates of growth or etching.", "tables": [{"of": "From the surface before the step over the saddle.", "rates": [{"celsius": 300, "log10_per_second": {"r²SCAN+rVV10": 4.0, "HSE06-D3(BJ)": 4.0, "rev-vdW-DF2": 5.7, "RPBE": 5.3}, "spread_in_decades": 1.7}, {"celsius": 400, "log10_per_second": {"r²SCAN+rVV10": 5.4, "HSE06-D3(BJ)": 5.4, "rev-vdW-DF2": 6.8, "RPBE": 6.5}, "spread_in_decades": 1.4}, {"celsius": 500, "log10_per_second": {"r²SCAN+rVV10": 6.4, "HSE06-D3(BJ)": 6.4, "rev-vdW-DF2": 7.6, "RPBE": 7.4}, "spread_in_decades": 1.2}]}]}, "states": {"about": "All of these are r²SCAN+rVV10's, unless a key names another method. An atom's number is its place in the cell, and a bonded neighbour is any atom within about 1.3 times the sum of the covalent radii, which at a saddle can be a mere contact. Energies count from the surface before the step, with any arriving gas far away. An imaginary wavenumber is from DFT's curvature along a direction that the optimiser's model gave, so its size is a lower limit. Stiff vibrations are the harmonic ones above 1300 cm⁻¹, of the atoms around the reacting bonds alone. Bader's charges are left out where their basins were doubtful, and on a slab with covalent bonds between like atoms, where their signs can mislead. Löwdin's are on another scale, and are too positive by the electrons that their orbitals miss, as their mean shows. A slab's gap and edges are those of the whole thin slab at its k-points, surface states and underside included, so they aren't the material's own. Those points omit Γ, so they can overstate even the slab's gap, and serve only to compare states. Where a molecule has no bound empty level, its LUMO is a state of its box. The dipole is the whole cell's, and is positive where its positive end is on top.", "in_order": [{"state": "the surface before the step", "is": "a minimum", "energy_eV": 0.0, "lengths_Å": {"H146–H147": 2.53, "Ge145–H146": 1.53, "Ge145–H147": 1.53}, "stiff_vibrations_per_cm": [2085, 2120], "bonded_neighbours_Å": {"Ge145": "H146 1.53, H147 1.53, Ge11 2.43, Ge12 2.44", "H146": "Ge145 1.53", "H147": "Ge145 1.53"}, "loewdin_charges_e": {"Ge145": 0.24, "H146": -0.01, "H147": -0.01, "mean of all atoms": 0.03}, "gap_eV": {"r²SCAN+rVV10": 0.7, "HSE06-D3(BJ)": 1.05}, "band_edges_from_the_vacuum_eV": {"r²SCAN+rVV10": {"highest_filled": -5.03, "lowest_empty": -4.33}, "HSE06-D3(BJ)": {"highest_filled": -5.13, "lowest_empty": -4.08}}, "dipole_e_Å": -0.01}, {"state": "the path's start", "is": "a minimum", "energy_eV": 0.17, "lengths_Å": {"H146–H147": 2.39, "Ge145–H146": 1.59, "Ge145–H147": 1.9}, "other_bonds_since_the_reactants": "Ge12–H147 formed"}, {"state": "the saddle", "is": "a saddle", "energy_eV": 1.1, "lengths_Å": {"H146–H147": 1.01, "Ge145–H146": 1.72, "Ge145–H147": 1.81}, "angles_deg": {"Ge145–H146–H147": 78, "Ge145–H147–H146": 69}, "imaginary_wavenumber_per_cm": 749, "stiff_vibrations_per_cm": [1408, 1682], "bonded_neighbours_Å": {"Ge145": "H146 1.72, H147 1.81, Ge11 2.53, Ge12 2.66", "H146": "Ge145 1.72", "H147": "Ge145 1.81"}, "loewdin_charges_e": {"Ge145": 0.1, "H146": 0.04, "H147": 0.12, "mean of all atoms": 0.03}, "gap_eV": {"r²SCAN+rVV10": 0.66, "HSE06-D3(BJ)": 1.0}, "dipole_e_Å": 0.01}, {"state": "the path's end", "is": "a minimum", "energy_eV": 0.61, "lengths_Å": {"H146–H147": 0.74, "Ge145–H146": 4.0, "Ge145–H147": 4.05}, "stiff_vibrations_per_cm": [4379], "bonded_neighbours_Å": {"Ge145": "Ge12 2.39, Ge11 2.44", "H146": "H147 0.74", "H147": "H146 0.74"}, "loewdin_charges_e": {"Ge145": 0.13, "H146": 0.04, "H147": 0.03, "mean of all atoms": 0.03}, "gap_eV": {"r²SCAN+rVV10": 0.59, "HSE06-D3(BJ)": 0.9}, "dipole_e_Å": -0.05}, {"state": "the surface after the step", "is": "a minimum", "bonded_neighbours_Å": {"Ge145": "Ge12 2.39, Ge11 2.44"}, "loewdin_charges_e": {"Ge145": 0.13, "mean of all atoms": 0.03}, "gap_eV": {"r²SCAN+rVV10": 0.59, "HSE06-D3(BJ)": 0.9}, "band_edges_from_the_vacuum_eV": {"r²SCAN+rVV10": {"highest_filled": -4.94, "lowest_empty": -4.36}, "HSE06-D3(BJ)": {"highest_filled": -5.0, "lowest_empty": -4.1}}, "dipole_e_Å": -0.06}, {"state": "the leaving gas", "is": "a molecule of H₂", "lengths_Å": {"H146–H147": 0.74}, "stiff_vibrations_per_cm": [4432], "bonded_neighbours_Å": {"H146": "H147 0.74", "H147": "H146 0.74"}, "loewdin_charges_e": {"H146": 0.04, "H147": 0.04, "mean of all atoms": 0.04}, "homo_lumo_gap_eV": {"r²SCAN+rVV10": 10.91, "HSE06-D3(BJ)": 11.49}}]}, "structures": {"about": "Positions in Å of the reacting groups and the atoms that hold them, with the vacuum along +z. The slab is periodic in its plane, so two bonded atoms may be printed a cell apart. The minima and saddles are r²SCAN+rVV10's.", "the path's start": "Ge11 8.73 8.00 15.40; Ge12 11.23 8.00 15.09; Ge145 9.85 8.07 17.62; H146 9.93 6.49 17.52; H147 11.52 8.09 16.73", "the saddle": "Ge11 8.75 7.96 15.35; Ge12 11.26 8.03 15.17; Ge145 10.02 8.39 17.49; H146 10.42 6.72 17.61; H147 11.08 7.04 16.91", "the path's end": "Ge11 8.50 8.01 15.48; Ge12 11.47 7.99 15.36; Ge145 10.09 9.19 16.89; H146 8.64 5.68 18.14; H147 9.31 5.38 18.01"}, "notes_on_the_results": {"doubts": ["As relaxed, the path's start differs from the surface as it was built and described: it has gained 1 Ge–H bond."]}, "run_times": ["relaxations with the learned potential PET-MAD and D3(BJ) (147 atoms): 41 s on 8 vCPUs (AMD EPYC).", "r²SCAN+rVV10 relaxation in our DFT code, with the learned potential PET-MAD choosing the steps, 4 runs (145 to 147 atoms): 104 to 229 s each on 16 vCPUs (AMD EPYC, Intel Xeon).", "r²SCAN+rVV10 single point in our DFT code, with a search for lower electronic states, 8 runs (145 to 147 atoms): 217 to 1,487 s each on 16 vCPUs (AMD EPYC, Intel Xeon, Intel Xeon 6975P-C).", "search for the step's paths with the learned potential PET-MAD and D3(BJ) (147 atoms): 3,200 s on 16 vCPUs (AMD EPYC).", "r²SCAN+rVV10 search for saddles and their ends in our DFT code, with the learned potential PET-MAD choosing the steps (147 atoms): 2,427 s on 16 vCPUs (AMD EPYC).", "r²SCAN+rVV10 relaxation of a molecule in our DFT code, with the learned potential PET-MAD choosing the steps (2 atoms): 16 s on 8 vCPUs (Intel Xeon).", "r²SCAN+rVV10 single point of a molecule in our DFT code, with a search for lower electronic states (2 atoms): 50 s on 8 vCPUs (Intel Xeon).", "rev-vdW-DF2 single point of a molecule in our DFT code, with a search for lower electronic states (2 atoms): 11 s on 8 vCPUs (Intel Xeon).", "RPBE single point of a molecule in our DFT code, with a search for lower electronic states (2 atoms): 6 s on 8 vCPUs (Intel Xeon).", "HSE06-D3(BJ) single point of a molecule in our DFT code, with a search for lower electronic states (2 atoms): 10 s on 8 vCPUs (Intel Xeon).", "rev-vdW-DF2 single point in our DFT code, with a search for lower electronic states (147 atoms): 163 s on 16 vCPUs (AMD EPYC).", "RPBE single point in our DFT code, with a search for lower electronic states (147 atoms): 379 s on 16 vCPUs (Intel Xeon).", "HSE06-D3(BJ) single point in our DFT code, with a search for lower electronic states (147 atoms): 38 s on one H100.", "rev-vdW-DF2 single points on 3 structures in our DFT code, with a search for lower electronic states (147 atoms): 526 s on 16 vCPUs (AMD EPYC).", "RPBE single points on 3 structures in our DFT code, with a search for lower electronic states (147 atoms): 370 s on 16 vCPUs (AMD EPYC).", "HSE06-D3(BJ) single points on 3 structures in our DFT code, with a search for lower electronic states (147 atoms): 111 s on one H100.", "r²SCAN+rVV10 force constants by finite differences in our DFT code, 4 runs (145 to 147 atoms): 523 to 1,306 s each on 16 vCPUs (AMD EPYC, Intel Xeon).", "r²SCAN+rVV10 force constants by finite differences in our DFT code (2 atoms): 136 s on 8 vCPUs (Intel Xeon)."]}